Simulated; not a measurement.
{"material": "A free film of polar orthorhombic (Pca2₁) Hf0.5Zr0.5O2 with (001) faces, 6 layers of cations thick, at its crystal's own lattice, with 4 × (H2O taken up) on each face of the cell, with 1 × (H⁺ taken off on the polarisation's positive face and H⁺ added on its negative one) in the cell", "series": ["A free film of polar orthorhombic (Pca2₁) Hf0.5Zr0.5O2 with (001) faces, 6 layers of cations thick, at its crystal's own lattice, with n × (H2O taken up) on each face of the cell, with 1 × (H⁺ taken off on the polarisation's positive face and H⁺ added on its negative one) in the cell. What changes is the number n.", "A free film of polar orthorhombic (Pca2₁) Hf0.5Zr0.5O2 with (001) faces, 6 layers of cations thick, at its crystal's own lattice, with 4 × (H2O taken up) on each face of the cell. What changes is what cancels the polarisation's bound charge.", "A free film of a compound in the phase polar orthorhombic (Pca2₁) with (001) faces, 6 layers of cations thick, at its crystal's own lattice, with 4 × (H2O taken up) on each face of the cell, with 1 × (H⁺ taken off on the polarisation's positive face and H⁺ added on its negative one) in the cell. What changes is the compound."], "method": "Plane-wave PAW DFT in VASP 6.6.1, with static nuclei and a 600 eV cutoff, on a neutral periodic film of Zr6Hf6O32H16 with 14 Å of vacuum and a dipole correction. It was cut from the crystal's r²SCAN+rVV10 structure (indexed on a cell of 5.249, 5.038 and 5.061 Å at 90.0°, 90.0° and 90.0°), with a face of 5.038 × 5.249 Å at 90.0°. Hf and Zr fill alternate planes, which cross the film. Energies are on a 2×2 k-mesh that is shifted off Γ. Levels are on a 2×2 one with Γ, which can miss a band's edge, and so are HSE06's energies, as differences from r²SCAN+rVV10's. One-shot HSE06 is HSE06's energy and levels on r²SCAN+rVV10's orbitals, without self-consistency. There is no vibrational energy, substrate or electrode. The learned potential PET-MAD, with an electrostatic term of ours, relaxed 1582 arrangements of a face on 1 cut of the crystal, with the inside held, and then 48 whole films. It also relaxed 9 starts made from the forms that like films take at another thickness or strain, in a smaller cell or in a like compound, or from its own with Hf and Zr exchanged. With steps from PET-MAD, r²SCAN+rVV10 relaxed 3 structures, and this is the lowest that keeps the phase. The others ended +0.00 and +0.01 eV from it. No larger cell was searched, and no other phase unless this film or a like one fell into it. Every atom was free, with no symmetry. The other functionals' values are single points on that structure and on its crystal's. By our own marks, a film keeps its phase if at most a twentieth of its middle layers' bonds break, as few are new, and as vectors they lie within 0.35 Å of the crystal's on average. A bond that moves by over 1.2 Å counts as broken.", "known_errors": ["We have no measured energy for this sort of ending.", "The crystals' ionisation energies in HSE06, one-shot or self-consistent, against 9 from photoemission on oxides and GaN: 7% off on average (our mark is 10%), and 3 are too large in size; the changes between them are 71% off (mark 50%), and 24 of 27 go the right way. This missed our marks.", "A search with twice the effort, from another seed, found a lower form, by over 0.02 J/m², in 3 of 34 films with an ending or moved ions that keep their phase. The largest gain was 0.09 J/m², or 8% of their mean surface energy.", "The records give the forms so found, but a film with no such start may have missed as much.", "With hydrogen on the faces, the levels depend on which of several nearly tied arrangements is lowest. In 33 of our first 94 watered films with several forms, those within 0.1 eV of each other differed by over 0.5 eV in the vacuum's step, and by up to 1.9 eV, or 30% of an ionisation energy.", "In PBEsol, Quantum ESPRESSO's energies for each area differ from VASP's by 1.1% on average, in 82 of our bare films.", "On average over the 306 of our bare Hf0.5Zr0.5O2 films that had both, one-shot HSE06 differs from self-consistent HSE06 by 0.2% in the energy for each area, +0.05 eV (+0.6%) in the ionisation energy and +0.13 eV (+2.4%) in the gap."], "doubts": ["Some of these results are doubtful; see the notes after them."], "thickness_at_the_crystal's_density_nm": 1.52, "r²SCAN+rVV10_phase": "Of the 42 bonds that its middle has as cut, it has broken 0, and it has made 0 new. As vectors they lie 0.03 Å from the crystal's. The coordination there is 6.8. So it keeps its phase.", "energies": {"about": "The film's energy over that of its crystal and the gases, for the area of its two faces, so it's their mean. The cell takes up 8 H2O, as free molecules at 0 K.", "surface_energy_J_per_m2": {"r²SCAN+rVV10": -1.071, "r²SCAN": -0.985, "PBEsol": -1.117, "LDA": -1.777, "one-shot HSE06": -0.718, "HSE06": -0.731}, "the_compound's_usual_phase": "monoclinic (P2₁/c)", "the_film's_energy_over_that_phase's_crystal_and_the_gases_meV_per_cation": {"r²SCAN+rVV10": -255.4, "r²SCAN": -215.6, "PBEsol": -251.6, "LDA": -444.9, "one-shot HSE06": -130.7, "HSE06": -133.9}, "its_own_crystal's_part_of_that_meV_per_cation": {"r²SCAN+rVV10": 39.3, "r²SCAN": 55.3, "PBEsol": 55.8, "LDA": 43.9, "one-shot HSE06": 66.7, "HSE06": 67.1}, "coverage": "15.13 × (H2O taken up) per nm²", "energy_of_the_change_from_the_bare_film_eV": {"for": "the whole cell", "r²SCAN+rVV10": -9.41, "r²SCAN": -8.115, "PBEsol": -8.358, "LDA": -11.579, "one-shot HSE06": -6.7, "HSE06": -6.733, "methods_agree_on_the_sign": "yes"}}, "r²SCAN+rVV10_stress": {"about": "The film's stress beyond its crystal's, as the mean of its two faces. It's positive where a face would shrink, and x is along the cell's first axis.", "surface_stress_N_per_m": {"xx": 0.32, "yy": -1.18, "xy": 0.37}}, "r²SCAN+rVV10_polarisation": {"the_crystal's_bound_charge_by_formal_charges": "0.91 e on each face of the cell (55 μC/cm²), positive on the bottom", "opposite_charge_of_the_moved_ions_e": 1, "cations'_mean_shift_against_the_anions_along_x_y_and_the_normal_A": {"in_the_crystal": [0.0, 0.0, -0.289], "in_the_film's_middle": [0.003, 0.0, -0.314]}, "about_that_shift": "The film's is the crystal's, plus the mean change in each middle cation's offset from the centre of the 8 anions that are its nearest in the unstrained crystal.", "that_shift_in_the_middle_along_the_crystal's_as_percent_of_it": 109}, "levels_eV": {"the_top's_vacuum_over_the_bottom's": {"r²SCAN+rVV10": 0.17, "r²SCAN": 0.16, "PBEsol": 0.17, "LDA": 0.17, "HSE06": 0.05}, "about_the_edges": "Against the vacuum beside each face. The film's own edges are its last filled and first empty levels, wherever in the film they lie. The crystal's edges are those of the bulk, placed by the mean potential at the middle layers' cations, so they leave out surface states and confinement.", "the_film's_own_edges": {"r²SCAN+rVV10": {"top": {"ionisation_energy": 6.73, "electron_affinity": 2.14}, "bottom": {"ionisation_energy": 6.58, "electron_affinity": 1.99}, "gap": 4.59}, "one-shot HSE06": {"top": {"ionisation_energy": 7.49, "electron_affinity": 1.66}, "bottom": {"ionisation_energy": 7.34, "electron_affinity": 1.5}, "gap": 5.83}, "HSE06": {"top": {"ionisation_energy": 7.4, "electron_affinity": 1.73}, "bottom": {"ionisation_energy": 7.36, "electron_affinity": 1.69}, "gap": 5.67}}, "the_crystal's_edges": {"r²SCAN+rVV10": {"top": {"ionisation_energy": 6.72, "electron_affinity": 2.14}, "bottom": {"ionisation_energy": 6.57, "electron_affinity": 1.99}, "gap": 4.58}, "one-shot HSE06": {"top": {"ionisation_energy": 7.48, "electron_affinity": 1.65}, "bottom": {"ionisation_energy": 7.32, "electron_affinity": 1.49}, "gap": 5.83}, "HSE06": {"top": {"ionisation_energy": 7.43, "electron_affinity": 1.7}, "bottom": {"ionisation_energy": 7.38, "electron_affinity": 1.65}, "gap": 5.73}}}, "r²SCAN+rVV10_structure": {"about": "Coordinations are Hoppe's effective ones, with their weighted bond lengths. An anion's charge is Bader's, with its hydrogens'. A face's anions are those down to 1.2 Å under its outer layer of cations.", "space_group_within_0.05_A": "P1", "its_cut_leaves_two_like_faces": false, "the_crystal": {"coordination": 6.8, "bond_A": 2.139, "bader_charge_e": 2.67, "anions": ["4 O on 3 cations at 2.11 Å, -1.33 e", "4 O on 4 cations at 2.18 Å, -1.34 e"]}, "layers_of_cations_from_the_top": {"coordination": [6.8, 6.8, 6.8, 6.8, 6.8, 6.7], "bond_A": [2.136, 2.141, 2.14, 2.14, 2.142, 2.137], "bader_charge_e": [2.68, 2.67, 2.67, 2.67, 2.67, 2.67]}, "spacings_between_them_A": [2.51, 2.532, 2.524, 2.518, 2.523], "their_changes_from_the_crystal's_percent": [-0.8, 0.1, -0.2, -0.5, -0.3], "each_face's_anions_and_any_foreign_ones_inside": {"top": ["2 O on 3 cations at 2.11 Å, -1.33 e", "1 OH on 1 cation at 2.18 Å, -0.68 e", "2 OH on 2 cations at 2.16 Å, -0.68 e", "2 OH2 on 0 cations, +0.00 e", "1 OH2 on 1 cation at 2.27 Å, -0.03 e"], "bottom": ["1 O on 2 cations at 2.01 Å, -1.29 e", "3 OH on 2 cations at 2.18 Å, -0.69 e", "2 OH2 on 0 cations, +0.00 e"]}, "cell_A": [[5.038, 0.0, 0.0], [-0.002, 5.249, 0.0], [0.0, 0.0, 34.9]], "fractional_positions": {"H": "0.4461 0.5777 0.7995; 0.4695 0.0911 0.7973; 0.7335 0.9808 0.7834; 0.2190 0.4784 0.7738; 0.4943 0.3105 0.7424; 0.4972 0.8155 0.7420; 0.0080 0.8488 0.7358; 0.8640 0.5268 0.7303; 0.1343 0.1267 0.7300; 0.7959 0.9875 0.2894; 0.2866 0.3955 0.2815; 0.5160 0.7496 0.2553; 0.5581 0.2313 0.2363; 0.8223 0.2173 0.2135; 0.5129 0.5725 0.2014; 0.5099 0.8735 0.2005", "O": "0.5577 0.9294 0.7916; 0.3650 0.4209 0.7906; 0.9615 0.0441 0.7336; 0.0470 0.5796 0.7332; 0.4655 0.2617 0.7159; 0.5269 0.7660 0.7154; 0.9215 0.3574 0.6614; 0.0576 0.8599 0.6593; 0.4482 0.2332 0.6443; 0.5361 0.7386 0.6442; 0.0716 0.6279 0.5886; 0.9228 0.1280 0.5880; 0.4552 0.2614 0.5718; 0.5362 0.7652 0.5717; 0.9170 0.3688 0.5168; 0.0671 0.8692 0.5160; 0.5359 0.7363 0.4991; 0.4529 0.2315 0.4991; 0.9212 0.1254 0.4445; 0.0754 0.6257 0.4445; 0.4542 0.2598 0.4266; 0.5389 0.7630 0.4266; 0.0801 0.8787 0.3735; 0.9148 0.3719 0.3733; 0.5469 0.7395 0.3539; 0.4587 0.2313 0.3537; 0.0832 0.6207 0.3063; 0.9187 0.1188 0.3001; 0.5691 0.7751 0.2827; 0.4281 0.2656 0.2808; 0.4216 0.7236 0.2108; 0.6328 0.2232 0.2100", "Zr": "0.2627 0.5330 0.6797; 0.7312 0.4657 0.6075; 0.2625 0.5299 0.5348; 0.7295 0.4665 0.4626; 0.2631 0.5307 0.3898; 0.7322 0.4671 0.3179", "Hf": "0.7174 0.0282 0.6791; 0.2606 0.9652 0.6074; 0.7257 0.0308 0.5351; 0.2650 0.9645 0.4626; 0.7306 0.0322 0.3911; 0.2749 0.9537 0.3183"}}, "notes_on_the_results": {"doubts": ["Some of its molecules are on no cation, and can turn at little cost, so its levels and the vacuum's step are those of just one of many nearly tied arrangements.", "The bare film leaves this phase, so the energy of the change from it includes that, and is only rough. "]}, "run_times": ["a crystal's r²SCAN+rVV10 relaxation in VASP, with steps from PET-MAD, 2 runs (12 atoms): 219 to 255 s each on 16 vCPUs (AMD EPYC).", "a search of the faces with the learned potential PET-MAD, 5 runs (36 to 60 atoms): 232 to 1,495 s each on 16 vCPUs (AMD EPYC, Intel Xeon).", "a film's r²SCAN+rVV10 relaxation in VASP, with steps from PET-MAD, 13 runs (36 to 60 atoms): 704 to 4,136 s each on 16 vCPUs (AMD EPYC, Intel Xeon).", "relaxations with the learned potential PET-MAD, 5 runs (36 to 60 atoms): 34 to 91 s each on 8 vCPUs (AMD EPYC, Intel Xeon).", "a film's single points in VASP, in r²SCAN+rVV10, r²SCAN, PBEsol and the LDA, with Bader's charges by critic2, 2 runs (36 to 60 atoms): 469 to 956 s each on 16 vCPUs (AMD EPYC, Intel Xeon).", "a film's one-shot HSE06 single point in VASP, after one in r²SCAN+rVV10, 2 runs (36 to 60 atoms): 390 to 645 s each on 16 vCPUs (Intel Xeon).", "a film's HSE06 single point in VASP, after one in r²SCAN+rVV10, 2 runs (36 to 60 atoms): 2,094 to 3,205 s each on 32 vCPUs (AMD EPYC).", "a crystal's single points in VASP, in r²SCAN+rVV10, r²SCAN, PBEsol and the LDA, with Bader's charges by critic2 (12 atoms): 192 s on 8 vCPUs (AMD EPYC).", "a crystal's one-shot HSE06 single point in VASP, after one in r²SCAN+rVV10, 3 runs (12 atoms): 125 to 210 s each on 8 vCPUs (AMD EPYC).", "a crystal's HSE06 single point in VASP, after one in r²SCAN+rVV10 (12 atoms): 576 s on 16 vCPUs (Intel Xeon).", "a crystal's single points in VASP, in r²SCAN+rVV10, r²SCAN, PBEsol and the LDA, with Bader's charges by critic2, 2 runs (12 atoms): 215 to 322 s each on 16 vCPUs (AMD EPYC).", "a crystal's HSE06 single point in VASP, after one in r²SCAN+rVV10, 2 runs (12 atoms): 929 to 1,308 s each on 32 vCPUs (AMD EPYC).", "a molecule's r²SCAN+rVV10 relaxation in VASP, and its single points in the other functionals (3 atoms): 457 s on 16 vCPUs (AMD EPYC)."]}